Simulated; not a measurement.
{"formula": "LiCaMgSiN3", "space_group": "C2/m", "property": "surface energy and band edges", "of": {"face": "(1 1 -2)", "termination": "Li, with MgSiN at 0.24 Å beneath it as cut"}, "method": {"name": "r²SCAN on a slab, with HSE06 for the band edges that are marked so", "program": "dft", "known_error": "In our tests on ten faces, ionisation energies were on average 0.4 eV off in HSE06 and 0.8 in r²SCAN, and up to 1.1 and 1.7 too low (MgO), and seven faces' affinities 0.3 and 0.4 eV off on average, and up to 0.9 and 1.2; the surface energy is untested."}, "notes": ["The band edges are the crystal's own, and leave out the face's states in the gap.", "The cut breaks 9.8 Ca–N (2.49 to 2.76 Å), 3.3 Li–N (2.01 Å), 3.3 Mg–N (2.08 Å) and 3.3 Si–N (1.80 Å) bonds per nm², for the two new faces together.", "The slab is bare and stoichiometric. A learned potential (PET-OMat) chose its cut and starting positions, from which r²SCAN relaxed it, with its middle held. A reconstruction may have been missed.", "The remaining notes are on the crystal's structure and ground state.", "The gap in r²SCAN is typically 20 to 30% too narrow, by our tests."], "caution": "Some of these results are doubtful; see the notes after them.", "structure": {"cell": {"a": 5.55, "b": 9.82, "c": 5.984, "beta": 97.03}, "sites": [["Li", "4i", 0.1804, 0, 0.41], ["Ca", "4g", 0, 0.1804, 0], ["Mg", "4h", 0, 0.2648, 0.5], ["Si", "4i", 0.37, 0, 0.8216], ["N", "4i", 0.3081, 0, 0.1102], ["N", "8j", 0.2464, 0.3549, 0.3103]], "relaxed_in": "r²SCAN", "starting_structure": "a calculated one from the Materials Project", "slab": {"atoms": 84, "thickness_A": 15.9, "surface_cell": {"a": 5.64, "b": 10.82, "gamma": 87.1}}}, "values": {"surface_energy_J_per_m2": 1.24, "ionisation_energy_eV": 3.37, "electron_affinity_eV": -0.1, "ionisation_energy_hse06_eV": 3.77, "electron_affinity_hse06_eV": -0.41, "gap_at_face_eV": 2.14, "empty_surface_states_below_conduction_bottom_eV": 1.33, "tensile_surface_stress_averaged_over_directions_N_per_m": 1.4, "outer_atoms_move_out_from_slab_middle_A": {"Li": -0.09}}, "ground_state": {"method": "r²SCAN", "program": "dft", "energy_above_hull_meV_per_atom": 3, "magnetic_order": "none"}, "notes_on_the_results": {"notes": ["The lowest of the face's empty states lies only 1.23 eV under the vacuum level, and so may reach well outside the face."]}, "run_times": {"this_property": ["The learned potential PET-OMat, first guess at the structure, which DFT may not use (14 atoms): 8 s on 4 vCPUs (Intel Xeon).", "The learned potential PET-OMat, screening and relaxations of candidate slabs, 3 runs (at most 128 atoms): from 97 s (1 face) to 12 min (13 faces) on 16 vCPUs (AMD EPYC), summing to 15 min.", "r²SCAN relaxation in a fixed cell, 2 runs (cell with vacuum): 10 s (42 atoms, 9 k-points, 7 steps) and 22 s (56 atoms, 6 k-points, 6 steps) on 16 vCPUs.", "r²SCAN relaxation in a fixed cell (42 atoms, 9 k-points, cell with vacuum, 5 steps): 31 s on 4 vCPUs (AMD EPYC 9R45).", "r²SCAN single point, 6 runs: from 16 s (14 atoms, 80 k-points) to 44 s (56 atoms, 8 k-points, cell with vacuum) on 4 vCPUs (AMD EPYC), summing to 2.6 min.", "r²SCAN relaxation in a fixed cell, 3 runs (cell with vacuum, 6 steps): from 33 s (70 atoms, 9 k-points) to 53 s (84 atoms, 6 k-points) on 16 vCPUs (Intel Xeon), summing to 2.2 min.", "r²SCAN single point, 5 runs (cell with vacuum): from 7 s (56 atoms, 6 k-points) to 53 s (84 atoms, 8 k-points) on 16 vCPUs, summing to 1.7 min.", "r²SCAN single point (42 atoms, 6 k-points, cell with vacuum): 28 s on 4 vCPUs (Intel Xeon).", "r²SCAN single point with band energies, 3 runs (cell with vacuum): from 82 s (70 atoms, 16 k-points, bands at 38 k-points) to 2.2 min (84 atoms, 8 k-points, bands at 22 k-points) on 16 vCPUs (Intel Xeon), summing to 5.6 min.", "r²SCAN single point with band energies, 2 runs (14 atoms, bands at 1 k-point): 13 s (36 k-points) and 13 s (45 k-points) on 4 vCPUs (Intel Xeon).", "HSE06 single point with band energies (14 atoms, 36 k-points, bands at 4 k-points): 23 s on 16 vCPUs (Intel Xeon).", "HSE06 single point, 3 runs (cell with vacuum): from 66 s (42 atoms, 9 k-points) to 2.7 min (56 atoms, 6 k-points) on 16 vCPUs (Intel Xeon), summing to 5.3 min.", "Together these used 8.6 vCPU-hours.", "These runs were for 3 cuts of its faces together."]}}